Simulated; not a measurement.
{"material": "amorphous Hf₈₆Al₁₄ oxynitride with 49% N", "family": "amorphous high-κ oxides", "design": {"base": "Hf", "second": "Al", "second_percent": 14, "third": null, "third_percent": 0, "fourth": null, "fourth_percent": 0, "nitrogen": 49}, "nominal_atomic_percent": {"Al": 5.49, "Hf": 33.72, "N": 29.79, "O": 31.0}, "method": "One cell of this glass, which learned potentials quenched from the melt and DFT then relaxed. One cell's values scatter about the glass's. Springs kept the hot anions from pairing. So fast a quench leaves more disorder than a real glass has, and the composition may really crystallise or unmix. VASP then calculated the cells in r²SCAN+rVV10 at one k-point, without spin. A cell counts as relaxed if no force is over 0.15 eV/Å. A learned potential proposes how the ions follow a strain or a field, and directions in which it slides are pinned. That can leave one cell's modulus a fifth too high. The moduli are Voigt's averages, an upper bound. Neighbours are counted within 1.32 times the cation's usual distance to its three nearest anions, and their means are over the cations. The mean bond length averages each kind of bond's median. The formation energy is from the elements' crystals and molecules, whose runs had their own cutoff and k-meshes, with no correction. The electrons' responses are plain r²SCAN's. The spectrum is of independent electrons on a finer mesh, with the empty bands raised by HSE06's shift. Tauc's line is fitted where α is 30,000 to 200,000 per cm, and no gap is given where it ends well below the cells' lowest transitions. The index is at 633 nm, from ε∞ in a finite field, with that spectrum's dispersion.", "check_against_measurements": {"summary": "Against measurements on dense films and bulk glasses of oxides and oxynitrides, this method's mean error, and its root-mean-square error in a change, were: density 1% low and 5% (45 cases); Young's modulus 18% low and 21% (29 cases); index 1% high and 3% (34 cases); dielectric constant κ 3% low and 37% (76 cases); Tauc gap 13% low and 23% (31 cases, and 1 with no value). Over amorphous materials of all sorts, they were 1% high and 2% for 50 bond lengths, and 1% high and 13% for 53 coordination numbers. No formation energy or thermal conductivity was compared.", "properties": {"density": {"bar": "met", "least_change_taken_as_resolved": "12%"}, "Young's modulus": {"bar": "missed, with an error in a change of 21% (23% among films), against a bar of 11% and 64% for predicting no change", "least_change_taken_as_resolved": "26%"}, "refractive index": {"bar": "missed, with an error in a change of 4.1% among films, against a bar of 3.5% and 19% for predicting no change", "least_change_taken_as_resolved": "7%"}, "dielectric constant κ": {"bar": "missed, with an error in a change of 37% (45% among films), against a bar of 15% and 90% for predicting no change", "least_change_taken_as_resolved": "57%"}, "Tauc gap": {"bar": "missed, with an error in a change of 23%, against a bar of 9% and 39% for predicting no change", "least_change_taken_as_resolved": "26%"}, "mean bond length": {"bar": "missed, with an error in a change of 2.7% among films, against a bar of 2% and 22% for predicting no change", "least_change_taken_as_resolved": "4%"}, "mean coordination number": {"bar": "missed, with an error in a change of 13% (15% among films), against a bar of 10% and 69% for predicting no change", "least_change_taken_as_resolved": "17%"}}}, "atoms_in_the_cell": {"Al": 5, "Hf": 33, "N": 29, "O": 30}, "density_g_per_cm3": 9.202, "youngs_modulus_gpa": 171.75, "mean_coordination": 5.605, "mean_bond_length_angstrom": 2.101, "formation_energy_ev_per_atom": -2.672, "static_dielectric_constant": 19.922, "refractive_index": 2.374, "tauc_gap_ev": 3.431, "bulk_modulus_gpa": 154.176, "shear_modulus_gpa": 65.337, "electronic_dielectric_constant": 5.328, "hse06_gap_between_levels_at_gamma_ev": 3.555, "failures": [], "structure_from_the_learned_potential": {"cubic_cell_side_angstrom": 10.78, "positions_angstrom": {"Al": [[4.842, 0.382, 2.261], [5.191, 8.212, 1.96], [8.863, 7.941, 10.532], [8.988, 0.099, 8.985], [6.81, 8.697, 8.016]], "Hf": [[4.975, 9.353, 4.881], [5.402, 2.875, 0.77], [4.988, 6.239, 7.08], [4.006, 3.452, 3.675], [2.7, 8.703, 7.117], [1.225, 1.104, 9.333], [8.618, 5.023, 1.912], [6.237, 3.008, 8.164], [10.34, 8.708, 7.321], [6.402, 0.036, 10.622], [1.61, 3.436, 6.207], [2.336, 0.517, 5.086], [6.451, 5.803, 10.462], [3.118, 3.837, 9.353], [3.384, 6.136, 0.888], [9.418, 2.712, 6.689], [1.16, 8.971, 10.048], [7.659, 7.699, 4.628], [1.995, 1.268, 1.692], [7.316, 0.362, 6.395], [4.29, 8.664, 9.97], [8.308, 5.877, 7.628], [4.236, 0.543, 8.137], [7.472, 1.503, 3.37], [0.607, 5.831, 8.808], [0.969, 4.177, 1.178], [6.788, 4.632, 4.751], [9.832, 10.553, 0.93], [10.521, 5.685, 4.533], [0.327, 9.124, 4.11], [9.241, 3.158, 9.548], [3.107, 6.43, 4.249], [10.378, 1.856, 3.963]], "N": [[8.233, 5.842, 3.828], [1.06, 0.177, 3.428], [5.667, 9.869, 8.845], [4.461, 4.567, 0.006], [1.839, 2.593, 10.739], [3.006, 2.488, 5.054], [6.66, 6.92, 8.53], [8.144, 1.628, 8.182], [6.483, 1.154, 1.616], [1.1, 10.732, 0.431], [5.171, 7.184, 0.428], [3.926, 2.011, 2.03], [10.465, 3.742, 5.229], [8.697, 1.353, 5.29], [9.829, 4.607, 8.187], [4.752, 5.159, 4.68], [2.79, 10.066, 9.046], [1.028, 9.414, 5.954], [1.131, 7.722, 8.219], [5.36, 1.868, 9.736], [4.932, 9.823, 0.954], [3.727, 10.39, 6.37], [4.757, 4.41, 7.905], [10.692, 10.186, 8.73], [8.221, 9.791, 10.456], [6.172, 8.34, 3.471], [8.11, 6.545, 0.619], [3.829, 7.673, 5.68], [1.75, 5.385, 10.457]], "O": [[7.626, 3.941, 6.535], [2.763, 4.837, 2.469], [9.537, 6.832, 6.214], [8.716, 3.083, 3.1], [3.848, 10.48, 3.595], [9.424, 7.282, 8.904], [6.862, 4.221, 1.213], [2.615, 7.93, 0.145], [9.649, 1.303, 10.403], [1.735, 5.233, 5.214], [6.816, 6.323, 6.034], [9.219, 0.516, 2.663], [3.686, 7.397, 2.58], [10.359, 8.527, 0.586], [1.912, 4.647, 7.859], [10.776, 2.318, 8.232], [6.025, 2.957, 3.841], [5.712, 1.494, 6.918], [0.817, 2.655, 2.527], [10.613, 5.277, 2.562], [9.85, 4.046, 0.447], [7.468, 4.256, 9.285], [0.676, 1.542, 5.818], [9.201, 8.948, 4.49], [1.047, 7.293, 3.91], [8.342, 9.672, 7.651], [6.351, 0.217, 4.565], [2.742, 2.038, 8.153], [6.553, 8.973, 6.22], [3.931, 7.454, 8.329]]}}, "structure_relaxed_by_dft": {"cubic_cell_side_angstrom": 10.764, "positions_angstrom": {"Al": [[4.847, 0.381, 2.274], [5.188, 8.216, 1.952], [8.827, 7.912, 10.503], [8.958, 0.098, 8.962], [6.79, 8.69, 8.009]], "Hf": [[4.956, 9.34, 4.869], [5.423, 2.861, 0.759], [4.976, 6.232, 7.047], [3.999, 3.449, 3.661], [2.691, 8.674, 7.116], [1.277, 1.084, 9.316], [8.63, 5.021, 1.886], [6.249, 3.005, 8.087], [10.314, 8.71, 7.293], [6.397, 0.034, 10.604], [1.636, 3.457, 6.202], [2.329, 0.516, 5.115], [6.417, 5.784, 10.422], [3.111, 3.852, 9.357], [3.388, 6.143, 0.907], [9.479, 2.671, 6.703], [1.134, 8.957, 10.054], [7.641, 7.686, 4.645], [1.996, 1.238, 1.717], [7.32, 0.353, 6.363], [4.268, 8.658, 9.962], [8.285, 5.839, 7.618], [4.242, 0.553, 8.114], [7.47, 1.499, 3.361], [0.587, 5.815, 8.805], [0.989, 4.174, 1.185], [6.805, 4.614, 4.736], [9.761, 10.532, 0.92], [10.484, 5.684, 4.527], [0.298, 9.131, 4.108], [9.202, 3.161, 9.556], [3.085, 6.427, 4.237], [10.369, 1.866, 3.961]], "N": [[8.248, 5.835, 3.824], [1.054, 0.201, 3.464], [5.641, 9.858, 8.838], [4.48, 4.565, 0.032], [1.898, 2.578, 10.738], [2.979, 2.477, 5.025], [6.648, 6.908, 8.51], [8.128, 1.61, 8.113], [6.481, 1.136, 1.613], [1.028, 10.742, 0.435], [5.16, 7.181, 0.425], [3.932, 2.009, 2.034], [10.466, 3.737, 5.209], [8.68, 1.369, 5.268], [9.83, 4.551, 8.131], [4.746, 5.151, 4.695], [2.777, 10.068, 9.056], [1.037, 9.41, 5.945], [1.111, 7.724, 8.226], [5.402, 1.869, 9.703], [4.91, 9.817, 0.952], [3.728, 10.357, 6.367], [4.77, 4.419, 7.902], [10.661, 10.188, 8.723], [8.179, 9.734, 10.401], [6.178, 8.336, 3.468], [8.07, 6.53, 0.62], [3.819, 7.664, 5.673], [1.793, 5.36, 10.429]], "O": [[7.629, 3.919, 6.503], [2.764, 4.836, 2.475], [9.542, 6.799, 6.212], [8.72, 3.082, 3.082], [3.813, 10.465, 3.589], [9.411, 7.218, 8.894], [6.94, 4.159, 1.115], [2.59, 7.904, 0.138], [9.426, 1.306, 10.447], [1.724, 5.241, 5.216], [6.822, 6.298, 6.019], [9.217, 0.48, 2.688], [3.69, 7.406, 2.588], [10.311, 8.507, 0.591], [1.928, 4.673, 7.851], [10.754, 2.29, 8.326], [6.022, 2.982, 3.777], [5.697, 1.487, 6.876], [0.808, 2.639, 2.498], [10.613, 5.273, 2.555], [9.889, 4.101, 0.398], [7.471, 4.277, 9.209], [0.662, 1.57, 5.877], [9.183, 8.963, 4.635], [1.027, 7.301, 3.905], [8.331, 9.645, 7.635], [6.323, 0.233, 4.541], [2.754, 2.053, 8.13], [6.529, 8.95, 6.202], [3.925, 7.435, 8.324]]}}, "run_times": ["melt and quench on the learned potential PET-MAD-S 1.6 (with VASP's single points, to correct its pressure), 6 runs (97 to 102 atoms): 8,356 to 9,440 s each on 4 vCPUs (AMD EPYC).", "r²SCAN+rVV10 relaxation in VASP, 6 runs (97 to 102 atoms): 484 to 602 s each on 16 vCPUs (AMD EPYC).", "r²SCAN response to a field in VASP, 4 runs (97 to 102 atoms): 945 to 2,781 s each on 16 vCPUs (AMD EPYC, Intel Xeon).", "r²SCAN+rVV10 force constants in VASP, 4 runs (97 to 102 atoms): 506 to 941 s each on 16 vCPUs (AMD EPYC, Intel Xeon).", "r²SCAN+rVV10 elastic constants in VASP, 6 runs (97 to 102 atoms): 948 to 1,542 s each on 16 vCPUs (AMD EPYC, Intel Xeon).", "HSE06 levels in VASP, 4 runs (97 to 102 atoms): 217 to 295 s each on 16 vCPUs (AMD EPYC, Intel Xeon).", "r²SCAN optical spectrum in VASP, 4 runs (97 to 102 atoms): 498 to 828 s each on 16 vCPUs (AMD EPYC, Intel Xeon)."]}